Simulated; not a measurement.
{"formula": "Pt3CuSn", "space_group": "C2/c", "property": "plasma frequency and Fermi velocity", "method": {"name": "r²SCAN", "program": "The DFT code and BoltzTraP2 26.3.1", "known_error": "In our tests on 28 metals, its plasma frequencies missed the measured ones by 13% in the median and were mostly too high, most of all in the magnets Fe and FeSn, at 1.7 and 2.6 times the measured."}, "notes": ["BoltzTraP2 interpolated the bands from 3143 irreducible k-points. The sums over the Fermi surface are at 300 K, without spin–orbit coupling. The plasma frequency is Drude's, unscreened. All electrons are taken to have one mean free path λ, which isn't calculated. Correlations that make electrons heavier are left out."], "values": {"plasma_frequency_eV": 5.48, "rms_fermi_velocity_1e5_m_per_s": 6.72, "resistivity_times_mean_free_path_1e-16_ohm_m2": 11.8, "lowest_plasma_frequency_eV": 4.95, "highest_plasma_frequency_eV": 6.17, "resistivity_times_mean_free_path_along_best_axis_1e-16_ohm_m2": 9.86, "resistivity_times_mean_free_path_along_worst_axis_1e-16_ohm_m2": 13.2}, "structure": {"cell": {"a": 4.602, "b": 15.121, "c": 4.617, "beta": 104.39}, "sites": [["Pt", "4e", 0, 0.0546, 0.25], ["Pt", "4e", 0, 0.2496, 0.25], ["Pt", "4e", 0, 0.4425, 0.25], ["Cu", "4e", 0, 0.8562, 0.25], ["Sn", "4e", 0, 0.6496, 0.25]], "relaxed_in": "r²SCAN", "starting_structure": "a calculated one from the Alexandria database"}, "ground_state": {"method": "r²SCAN", "program": "dft", "energy_above_hull_meV_per_atom": 56, "magnetic_order": "none"}, "notes_on_the_results": {"notes": ["The plasma frequency is 6.17 eV along [10−1], 5.23 along b and 4.95 at 2° from [101], with a root mean square of 5.48. On their own k-mesh, these sums have 0.40 states per eV and atom at the Fermi level.", "The resistivity times λ is 9.86 × 10⁻¹⁶ Ω m² at 6° from [10−1], 13.0 along b and 13.2 at 6° from [101], with a harmonic mean of 11.8."]}, "run_times": {"this_property": ["r²SCAN single point with band energies, 11 runs (10 atoms, 280 k-points): from 11 s (bands at 154 k-points) to 58 s (bands at 786 k-points) on 16 vCPUs, summing to 4.4 min.", "BoltzTraP2, band interpolation and Boltzmann transport, 4 runs (10 atoms): from 10 s (6 bands, 154 irreducible k-points) to 82 s (7 bands, 3,143 irreducible k-points) on 4 vCPUs (AMD EPYC), summing to 2.0 min.", "Together these used 78 vCPU-minutes."]}}